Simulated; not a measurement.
{"series": "Crystals of M(C7H15N2O)4 (C7H15N2O is CCN(C)C([O-])=NC(C)C)", "what_changes": "the metal M, or the crystal's form", "about": "These values are gathered from the members' own records, and the series may have further members that aren't given here. A pair of members is compared in the methods that have both. The methods disagree on it if two put it in opposite orders, each by more than any stated margin, and it's otherwise too close to tell if one is within that margin. Signs are counted likewise. A percentage is null where the mean size is within the margin. Agreement between methods doesn't show that they're right.", "quantities": [{"quantity": "the static energy of sublimation, in kJ/mol", "methods_and_checks": ["Plane-wave PAW DFT in VASP 6.6.1, at 520 eV, without spin–orbit coupling. rev-vdW-DF2 relaxed the crystal, with its cell and in its starting symmetry unless a mode at Γ proved clearly unstable, and the free molecule. r²SCAN-D4, r²SCAN+rVV10 and, in all but the dearest crystals, PBE0-D4 are single points on those structures. The compound is taken to stay this crystal and to evaporate whole: melting, other crystal forms, the loss of a ligand and decomposition weren't calculated, so a value doesn't show that it can be sublimed. In a check against measurements, rev-vdW-DF2 met our marks for enthalpies and temperatures, but missed our mark for changes between like compounds. They're mostly halides, carbonyls, cyclopentadienyls and β-diketonates, with no amide or alkoxide. Some vibrations, single points and gases' shapes were redone after its first scores. On 69 measured crystals the enthalpy's mean error was 13% in rev-vdW-DF2, 13% in r²SCAN-D4, 19% in r²SCAN+rVV10 and 11% in PBE0-D4, with biases of +8%, +3%, +17% and +3%. Part of that is the measurements', as two of one compound differ by 13% on average, in the 39 that have several. In rev-vdW-DF2 the change between 92 like pairs was off by 14 kJ/mol (81% of its mean size), with the right sign in 40 of the 53 changes of 10 kJ/mol or more. On 29, the kelvins at which a measured pressure is reached were off by 8%, 12%, 8% and 12%, in that order of methods, and the pressures by a mean 1.0, 1.6, 1.0 and 1.7 powers of ten. For the 16 metal-organics, hypothetical packings included, log10 of the calculated pressure over the measured one averaged +1.2, +1.9, +0.1 and +2.4, and 9 M(acac)3's entropies of sublimation were 12 to 20% too high, which r²SCAN+rVV10's high enthalpies offset. Hypothetical packings were off by 24% in 25 enthalpies and 15% in 6 temperatures, in rev-vdW-DF2. The worst temperature, ZrBr4's, was off by -44%."], "members": [{"member": "Zr(C7H15N2O)4 in P2_1/c, hypothetical, packed as its analogue in COD 7104313", "rev-vdW-DF2": 181.6, "r²SCAN-D4": 157.0, "r²SCAN+rVV10": 188.4, "PBE0-D4": 145.4}, {"member": "Hf(C7H15N2O)4 in P2_1/c, COD 7104313", "rev-vdW-DF2": 185.6, "r²SCAN-D4": 162.3, "r²SCAN+rVV10": 194.4, "PBE0-D4": 150.5}], "agreement": {"margin": 2.0, "all methods": {"on_each_member's_sign": {"agree": 2, "disagree": 0}, "on_each_pair's_order": {"agree": 1, "disagree": 0}}, "r²SCAN-D4 against rev-vdW-DF2": {"on_each_member's_sign": {"agree": 2, "disagree": 0}, "on_each_pair's_order": {"agree": 1, "disagree": 0}, "mean_difference": -23.9, "mean_absolute_difference_as_percent_of_the_mean_size": 13.0, "mean_absolute_difference_in_changes_between_members_as_percent_of_their_mean_size": 32.5}, "r²SCAN+rVV10 against rev-vdW-DF2": {"on_each_member's_sign": {"agree": 2, "disagree": 0}, "on_each_pair's_order": {"agree": 1, "disagree": 0}, "mean_difference": 7.8, "mean_absolute_difference_as_percent_of_the_mean_size": 4.2, "mean_absolute_difference_in_changes_between_members_as_percent_of_their_mean_size": 50.0}, "PBE0-D4 against rev-vdW-DF2": {"on_each_member's_sign": {"agree": 2, "disagree": 0}, "on_each_pair's_order": {"agree": 1, "disagree": 0}, "mean_difference": -35.6, "mean_absolute_difference_as_percent_of_the_mean_size": 19.4, "mean_absolute_difference_in_changes_between_members_as_percent_of_their_mean_size": 27.5}}}]}